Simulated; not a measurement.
{"formula": "Ga2Al5", "space_group": "R-3m", "property": "plasma frequency and Fermi velocity", "method": {"name": "r²SCAN", "program": "The DFT code and BoltzTraP2 26.3.1", "known_error": "In our tests on 28 metals, its plasma frequencies missed the measured ones by 13% in the median and were mostly too high, most of all in the magnets Fe and FeSn, at 1.7 and 2.6 times the measured."}, "notes": ["BoltzTraP2 interpolated the bands from 12546 irreducible k-points. The sums over the Fermi surface are at 300 K, without spin–orbit coupling. The plasma frequency is Drude's, unscreened. All electrons are taken to have one mean free path λ, which isn't calculated. Correlations that make electrons heavier are left out."], "structure": {"cell": {"a": 4.559, "c": 19.47}, "sites": [["Ga", "6c", 0, 0, 0.1429], ["Al", "3a", 0, 0, 0], ["Al", "6c", 0, 0, 0.2883], ["Al", "6c", 0, 0, 0.4284]], "relaxed_in": "r²SCAN", "starting_structure": "a calculated one from the Alexandria database"}, "values": {"plasma_frequency_eV": 12.29, "rms_fermi_velocity_1e5_m_per_s": 15.8, "resistivity_times_mean_free_path_1e-16_ohm_m2": 5.32, "lowest_plasma_frequency_eV": 12.18, "highest_plasma_frequency_eV": 12.49, "resistivity_times_mean_free_path_along_best_axis_1e-16_ohm_m2": 5.17, "resistivity_times_mean_free_path_along_worst_axis_1e-16_ohm_m2": 5.4}, "ground_state": {"method": "r²SCAN", "program": "dft", "energy_above_hull_meV_per_atom": 156, "magnetic_order": "none"}, "notes_on_the_results": {"notes": ["The plasma frequency is 12.18 eV in the ab plane and 12.49 along c, with a root mean square of 12.29. On their own k-mesh, these sums have 0.39 states per eV and atom at the Fermi level.", "The resistivity times λ is 5.40 × 10⁻¹⁶ Ω m² in the ab plane and 5.17 along c, with a harmonic mean of 5.32."]}, "run_times": {"this_property": ["r²SCAN single point with band energies, 2 runs (7 atoms, 392 k-points): 9 s (bands at 80 k-points) and 12 s (bands at 213 k-points) on 4 vCPUs (Intel Xeon).", "r²SCAN single point with band energies, 14 runs (7 atoms, 392 k-points): from 6 s (bands at 512 k-points) to 28 s (bands at 2,509 k-points) on 16 vCPUs (Intel Xeon), summing to 3.5 min.", "BoltzTraP2, band interpolation and Boltzmann transport, 4 runs (7 atoms, 7 bands): from 9 s (512 irreducible k-points) to 18 s (1,513 irreducible k-points) on 4 vCPUs (AMD EPYC), summing to 47 s.", "BoltzTraP2, band interpolation and Boltzmann transport, 2 runs (7 atoms, 7 bands): 57 s (3,806 irreducible k-points) and 14 min (12,546 irreducible k-points) on 32 vCPUs (AMD EPYC).", "Together these used 9.0 vCPU-hours."]}}